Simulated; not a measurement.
{"formula": "Ca3NiAu", "space_group": "C2/m", "property": "Bader charges", "method": {"name": "r²SCAN, with Bader's analysis of the density", "program": "our DFT code", "known_error": "In our tests on over 100 crystals, our DFT code's and VASP's mean charges of an element differed by 0.01 e in the median, and by about 0.3 e at most, in perchlorates, where our DFT code's match a calculation with all the electrons."}, "notes": ["Sites are numbered by element in the order of the structure's list, and are given only where an element's atoms differ by 0.05 e or more.", "A Bader charge is not an oxidation state: in a salt it's usually smaller, and in an alloy it also counts how the atoms share the space.", "Our own script averages the atoms' charges, and gives any maximum of the density on a bond between two like atoms of a non-metal or metalloid to those atoms.", "Electrons between the atoms, as in an electride, count as an atom's unless the density has a maximum there.", "The values leave out spin–orbit coupling."], "values": {"mean_charges_e": {"Ca": 1.18, "Ni": -1.57, "Au": -1.99}, "charges_of_unlike_sites_e": {"Ca1": 1.27, "Ca2": 1.32, "Ca3": 0.97}, "mean_basin_volumes_Å3": {"Ca": 18.4, "Ni": 31.6, "Au": 45.3}}, "structure": {"cell": {"a": 15.811, "b": 4.023, "c": 8.306, "beta": 91.88}, "sites": [["Ca", "4i", 0.0548, 0, 0.1853], ["Ca", "4i", 0.242, 0, 0.8109], ["Ca", "4i", 0.3923, 0, 0.4372], ["Ni", "4i", 0.2209, 0, 0.4523], ["Au", "4i", 0.4029, 0, 0.073]], "relaxed_in": "r²SCAN", "starting_structure": "a calculated one from the Alexandria database"}, "ground_state": {"method": "r²SCAN", "program": "our DFT code", "energy_above_hull_meV_per_atom": 61, "magnetic_order": "none"}, "run_times": {"this_property": ["Our DFT code, r²SCAN single point with Bader charges (10 atoms, 384 k-points): 29 s on 16 vCPUs (AMD EPYC)."]}}